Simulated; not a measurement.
{"formula": "NbFe3Ga2", "space_group": "C2/m", "property": "magnetic ground state among collinear orders", "method": {"name": "r²SCAN", "program": "dft", "known_error": "On metals of V to Ni other than oxides and halides in our tests, it told rightly whether a magnet has a net moment or is an antiferromagnet in 82 of 96, made strong magnets' net moments 14% too large on average, and gave moments to 13 of 22 that have no magnetic order. Its competing phases and elements may have used any of our builds. Put on one zero, their energies agreed within 0.13 meV per atom in nine of ten, but about one magnetic run in fifty ended in another state."}, "notes": ["The moments are spins alone, and a site's is that within a sphere whose radius is about 0.4 of its atom's shortest bond.", "A label such as Fe1 counts that element's sites, in the structure's order.", "r²SCAN puts the magnetic metals Cr, Fe and Co too low in energy beside many of their compounds, so one that has been made can seem unstable, most of all where that element is among its competing phases.", "Plain r²SCAN's moments in the antiferromagnetic metals that we tested were about right where the measured ones are large, but 1 to 2 μB too high where those are about 2 μB or less. Plain r²SCAN also gives moments, small or large, to many metals that have no magnetic order."], "caution": "Some of these results are doubtful; see the notes after them.", "structure": {"cell": {"a": 7.231, "b": 4.295, "c": 10.352, "beta": 93.11}, "sites": [["Nb", "4i", 0.3409, 0, 0.1676], ["Fe", "4i", 0.0121, 0, 0.2575], ["Fe", "4i", 0.3289, 0, 0.9187], ["Fe", "4i", 0.3513, 0, 0.4301], ["Ga", "2a", 0, 0, 0], ["Ga", "2c", 0, 0, 0.5], ["Ga", "4i", 0.3175, 0, 0.6766]], "relaxed_in": "r²SCAN", "starting_structure": "a calculated one from the Alexandria database"}, "values": {"magnetic_order": "antiferromagnetic", "kind_of_order_is_decided_in_this_method": true, "net_moment_μB_per_formula_unit": 0.0, "site_moments_μB": {"Nb": [0.05, -0.05], "Fe1": [2.22, -2.22], "Fe3": [2.52, -2.52], "Fe2": [2.1, -2.1], "Ga2": [0.07, -0.07]}, "list_of_orders": [{"order": "spins opposed in 1/3 of the Fe3–Fe3 pairs at 2.82 Å, 1/3 of the Fe2–Fe2 pairs at 2.93 Å, 1/3 of the Fe1–Fe3 pairs at 3.04 Å and 1/3 of the Fe1–Fe2 pairs at 3.07 Å", "energy_meV_per_magnetic_atom": -32}, {"order": "the ground state's order (spins opposed in 2/3 of the Fe3–Fe3 pairs at 2.82 Å, 1/3 of the Fe2–Fe2 pairs at 2.93 Å, 1/3 of the Fe1–Fe3 pairs at 3.04 Å and 1/3 of the Fe1–Fe2 pairs at 3.07 Å)", "energy_meV_per_magnetic_atom": -26}, {"order": "spins opposed in none of the Fe3–Fe3 pairs at 2.82 Å, none of the Fe2–Fe2 pairs at 2.93 Å, none of the Fe1–Fe3 pairs at 3.04 Å and all of the Fe1–Fe2 pairs at 3.07 Å", "energy_meV_per_magnetic_atom": 0}, {"order": "spins opposed in all of the Fe3–Fe3 pairs at 2.82 Å, none of the Fe2–Fe2 pairs at 2.93 Å, none of the Fe1–Fe3 pairs at 3.04 Å and all of the Fe1–Fe2 pairs at 3.07 Å", "energy_meV_per_magnetic_atom": 51}]}, "ground_state": {"method": "r²SCAN", "program": "dft", "energy_above_hull_meV_per_atom": 133}, "notes_on_the_results": {"notes": ["By their coarse meshes of k-points, the list's energies can be several meV off.", "The crystal's relaxation began in space group P-3m1 with 12 atoms in the primitive cell, and didn't keep that symmetry.", "Spins are parallel out to 2.53 Å, and opposed in all of the Fe2–Fe2 pairs at 2.92 Å and in all of the Fe1–Fe3 pairs at 2.96 Å.", "This is the lowest state found from 49 collinear starts. The list's distances and energies, per Fe, are from rougher runs with fewer k-points, on the structure relaxed from parallel spins. With the two compared states relaxed and with the full k-points, this state lies 54 meV per Fe below the state that parallel spins led to. The order that is lowest in the list ends 2.5 meV per Fe above this one. Some spins of a parallel start turned over by themselves, so there is no relaxed parallel state to compare with. The list leaves out further states, from +11.1 up.", "This order ends lower than in the list, after a relaxation that strains the crystal by up to 3.6% and shifts atoms by up to 0.14 Å."]}}